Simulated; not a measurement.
{"reaction": "Co(dmap)2 + H2O → Co(OH)(dmap) + Hdmap", "what": "Exchange of dmap in bis(1-dimethylamino-2-propoxo)cobalt with H2O, in the gas", "ligands": {"dmap": "1-dimethylamino-2-propoxo", "OH": "hydroxo"}, "about": "Each species is calculated as one uncharged molecule in vacuum, in its lowest form found, whatever its form in a real solid, liquid or vapour. Molecules are chosen to fill series, and some have never been made.", "series": ["Exchange of dmap in M(dmap)2 with H2O, in the gas", "Exchange of X in CoX2 with H2O, in the gas"], "method": {"program": "The DFT code, in Gaussian basis sets, with all electrons and scalar relativity (X2C).", "structures": "Shapes, conformers and spins were searched with the learned potential OrbMol-v2. The lowest few of each spin were then relaxed in PBE0-D3(BJ), which also gave the harmonic vibrations. That used x2c-TZVPPall on C and H, and the energies' basis on other atoms.", "energies": "Single points on those structures, each with a search for lower electronic states, in x2c-TZVPPall (quadruple zeta from K on) with added diffuse functions, and with no counterpoise correction. Open shells are unrestricted, and so is a singlet where that lowers it. Each species has the spin that is lowest in ωB97M-V, which is the main method. ωB97M(2) is a double hybrid. Its second-order term can fail badly for a partly filled d shell, above all in the first row.", "thermal_terms": "An ideal gas at 1 bar, of rigid rotors with PBE0-D3(BJ)'s unscaled harmonic vibrations. The entropy of modes under about 100 cm⁻¹ is damped by Grimme's formula. Only one conformer counts, so entropies and free energies of floppy molecules are rough. All the methods share these terms, and the spin–orbit shift.", "charges_and_bond_orders": "Intrinsic charges and spin populations come from the DFT code's own form of intrinsic atomic orbitals, and bond orders are Wiberg–Mayer indices in similar orbitals.", "spin_orbit_coupling": "Only degenerate radicals' first-order lowering is counted, from their PBE0 orbitals, or for a free atom from the DFT code's built-in PBE atom."}, "check_against_measurements": "This reaction counts as unchecked, as the check had too few cases like it. On 30 measured exchange enthalpies (nearly all the mean, per ligand, of replacing all of a centre's halides, methyls or hydrides with HF or water), ωB97M-V is off by a mean of 5 kJ/mol (11%), and passes the marks that were set beforehand.", "check_of_the_search": "Of 139 random reactions that were searched again, with 2.5 times the effort and other random starts, 0 of 263 species and 2 of 32 saddles came out over 4 kJ/mol lower. The largest fall in a barrier was 41 kJ/mol (13%). The reaction enthalpies moved by a mean of 0.1 kJ/mol (0.04%). That leaves out 1 whose repeat hadn't ended.", "doubts": ["Some of these results are doubtful; see the notes after them."], "products_less_reactants": {"enthalpy_at_298_K_kJ_per_mol": {"ωB97M-V": 89.9, "PBE0-D3(BJ)": 73.7, "r²SCAN-D4": 111.9, "ωB97M(2)": 141.2}, "agreement": "The 4 values agree on its sign. They span 68 kJ/mol, or 75% of ωB97M-V's.", "its_parts_kJ_per_mol": {"ωB97M-V electronic energy": 92.1, "spin–orbit shift": 0.0, "PBE0-D3(BJ) zero-point energy": -1.6, "heating to 298 K": -0.7}, "PBE0-D3(BJ)_entropy_at_298_K_J_per_mol_K": 92, "ωB97M-V_Gibbs_energy_at_1_bar_kJ_per_mol": {"298 K": 62, "500 K": 44, "700 K": 25}, "D3(BJ)_dispersion's_part_of_PBE0's_value_kJ_per_mol": 19.3}, "barrier": {"path": "One step, in the reactant's spin, in which one molecule of the co-reactant binds to the centre, and passes a hydrogen to the leaving ligand's donor atom. No other mechanism was searched, and one may be faster. No saddle in the product's spin was searched, nor the crossing to it, so the real rate may be higher or lower by powers of ten. Any complex of the two reactants isn't calculated here. Where a Lewis acid meets a base such as NH3 or H2O, the barrier from their complex can be higher by 100 kJ/mol or more.", "search": "It's the lowest found in 24 tries with the learned potential OrbMol-v2, refined in PBE0-D3(BJ). Only the potential's own saddle, which lies close by, was followed downhill to both sides.", "check_against_measurements": "This kind of step is unchecked, as the check had no such case. A check on 9 measured activation energies (of β-hydride elimination from alkyls of B, Al and Ga, and of the decay of SiH4, Si2H6 and GeH4) missed its marks, as only 5 gave a saddle in PBE0. With ωB97M-V added for such saddles, 9 of the same cases give one, and ωB97M-V is off by a mean of 10 kJ/mol (6.3%), and most on Si2H6, whose saddle lies under its products. Its changes between like molecules are 83% off, and too few are clear for a verdict.", "notes": ["The saddle is a doublet, and leads to products of that spin or to their complex. Reaching the quartet product needs a change of spin, and a saddle in that spin may lie lower.", "In enthalpy the saddle lies below the separate products, so parting those takes more than this barrier."], "from_the_separate_reactants_to_the_saddle_without_tunnelling": {"enthalpy_at_298_K_kJ_per_mol": {"ωB97M-V": 11.2, "PBE0-D3(BJ)": 10.7, "r²SCAN-D4": 13.2, "ωB97M(2)": 32.5}, "agreement": "The 4 values agree on its sign. They span 22 kJ/mol, or 194% of ωB97M-V's.", "its_parts_kJ_per_mol": {"ωB97M-V electronic energy": 15.9, "spin–orbit shift": 0.0, "PBE0-D3(BJ) zero-point energy": 0.8, "heating to 298 K": -5.4}, "PBE0-D3(BJ)_entropy_at_298_K_J_per_mol_K": -155, "ωB97M-V_Gibbs_energy_at_1_bar_kJ_per_mol": {"298 K": 58, "500 K": 89, "700 K": 121}, "D3(BJ)_dispersion's_part_of_PBE0's_value_kJ_per_mol": -12.5}, "saddle_in_PBE0-D3(BJ)": {"imaginary_wavenumber_cm⁻¹": 357, "breaking": [{"bond": "O–H", "length_Å": 1.304, "order": 0.35}, {"bond": "Co–O", "length_Å": 2.125, "order": 0.2}], "forming": [{"bond": "O–H", "length_Å": 1.122, "order": 0.5}, {"bond": "Co–O", "length_Å": 2.098, "order": 0.24}], "moving_hydrogen's_intrinsic_charge_e": 0.35, "centre's_intrinsic_charge_e": 1.06, "atoms_Å": "Co 0.000 0.000 0.000; O -1.541 -0.289 -1.434; C -1.044 0.068 -2.703; C -2.167 0.450 -3.647; C -0.050 1.213 -2.554; N 0.958 0.912 -1.524; C 1.996 0.027 -2.057; C 1.575 2.144 -1.030; H -0.529 -0.811 -3.111; H -2.701 1.323 -3.264; H -1.788 0.686 -4.644; H -2.877 -0.373 -3.733; H -0.596 2.098 -2.223; H 0.439 1.442 -3.509; H 2.546 0.526 -2.865; H 1.543 -0.883 -2.449; H 2.670 -0.244 -1.248; H 0.798 2.772 -0.599; H 2.297 1.882 -0.258; H 2.083 2.680 -1.842; O 1.610 -0.414 0.805; C 1.540 -1.195 1.946; C 2.546 -0.741 2.989; C 0.124 -1.127 2.503; N -0.838 -1.190 1.390; C -2.176 -0.832 1.847; C -0.882 -2.531 0.800; H 1.770 -2.250 1.707; H 3.554 -0.801 2.577; H 2.504 -1.358 3.890; H 2.354 0.299 3.264; H -0.083 -1.916 3.239; H -0.013 -0.156 2.986; H -2.855 -0.804 0.995; H -2.546 -1.563 2.577; H -2.151 0.149 2.319; H -1.565 -2.518 -0.048; H 0.109 -2.811 0.447; H -1.221 -3.269 1.539; O -1.389 1.573 -0.010; H -1.753 0.646 -0.852; H -1.981 1.683 0.732"}}, "rates": {"method": "Transition-state theory for this one path, with no tunnelling or recrossing, for a free precursor molecule in 100 Pa of the co-reactant. It's capped where the step or its reverse would outrun the collisions of hard spheres 5 Å across. Where the two bind by over about 90 kJ/mol, most of the precursor can be held as their complex, and reacts more slowly than this. No saddle in the product's spin was searched, nor the crossing to it, so the real rate may be higher or lower by powers of ten. It's the forward rate alone, in the high-pressure limit, so a small molecule at a reactor's pressure can be far slower, and a surface far faster. The rates aren't checked against measurements, and an error of 10 kJ/mol changes one 8-fold at 300 °C. The methods share their entropies, whose error can be tenfold too, and isn't in the spread.", "200 °C": {"log10_of_the_rate_per_s": {"ωB97M-V": 0.6, "PBE0-D3(BJ)": 0.7, "r²SCAN-D4": -0.9, "ωB97M(2)": -4.1}, "spread_across_methods_in_powers_of_ten": 4.8, "in_ωB97M-V": {"set_by": "the saddle", "ΔH_kJ_per_mol": 11, "log10_of_the_prefactor_of_exp(−ΔH/RT)_per_s": 1.8}}, "300 °C": {"log10_of_the_rate_per_s": {"ωB97M-V": 0.9, "PBE0-D3(BJ)": 0.9, "r²SCAN-D4": 0.7, "ωB97M(2)": -1.4}, "spread_across_methods_in_powers_of_ten": 2.4, "in_ωB97M-V": {"set_by": "the saddle", "ΔH_kJ_per_mol": 12, "log10_of_the_prefactor_of_exp(−ΔH/RT)_per_s": 2.0}}, "400 °C": {"log10_of_the_rate_per_s": {"ωB97M-V": 1.1, "PBE0-D3(BJ)": 1.2, "r²SCAN-D4": 1.0, "ωB97M(2)": -0.5}, "spread_across_methods_in_powers_of_ten": 1.7, "in_ωB97M-V": {"set_by": "the saddle", "ΔH_kJ_per_mol": 12, "log10_of_the_prefactor_of_exp(−ΔH/RT)_per_s": 2.1}}}, "species": [{"species": "Co(dmap)2", "name": "bis(1-dimethylamino-2-propoxo)cobalt", "formula": "C10H24CoN2O2", "spin": "doublet", "⟨S²⟩_in_ωB97M-V": 0.776, "spins_tried": ["doublet", "quartet"], "electronic_energies_of_other_low_spins_over_this_one_kJ_per_mol": {"quartet": {"ωB97M-V": 21.3, "PBE0-D3(BJ)": 11.3, "r²SCAN-D4": 45.6, "ωB97M(2)": 68.4}}, "starts_relaxed": {"by the learned potential": 66, "by DFT, until clearly higher": 3}, "in_PBE0-D3(BJ)": {"bonds_to_the_centre": [{"ligand": "dmap", "count": 2, "binds": "by 2 of its 2 possible donor atoms", "distances_Å": {"Co–O": 1.82, "Co–N": 1.969}, "sum_of_those_bonds'_orders": 0.87, "ligand's_intrinsic_charge_e": -0.47}], "angles_degrees": {"N–Co–N": [179], "N–Co–O": [88, 92], "O–Co–O": [174]}, "centre's_charge_e": {"intrinsic": 0.93, "Bader": 1.05}, "centre's_intrinsic_spin_population": 0.96, "dipole_moment_D": 0.18, "highest_filled_level_eV": -5.16, "orbital_gap_eV": 4.95, "zero_point_energy_kJ_per_mol": 912.4, "entropy_at_298_K_J_per_mol_K": 550, "strongest_harmonic_infrared_bands_[cm⁻¹,km/mol]": [[693, 131], [1176, 168], [2910, 163], [3008, 120], [3016, 267]], "atoms_Å": "Co 0.000 0.000 0.000; O -1.418 -0.159 -1.130; C -1.215 0.362 -2.401; C -2.511 0.879 -2.997; C -0.181 1.471 -2.299; N 0.910 1.024 -1.414; C 1.819 0.108 -2.108; C 1.675 2.162 -0.905; H -0.827 -0.420 -3.080; H -2.926 1.665 -2.361; H -2.365 1.279 -4.004; H -3.239 0.069 -3.051; H -0.651 2.332 -1.817; H 0.216 1.790 -3.272; H 2.324 0.620 -2.937; H 1.261 -0.740 -2.501; H 2.557 -0.254 -1.395; H 1.003 2.846 -0.388; H 2.412 1.796 -0.193; H 2.168 2.695 -1.727; O 1.480 0.009 1.060; C 1.373 -0.745 2.221; C 2.209 -0.152 3.340; C -0.095 -0.808 2.610; N -0.899 -1.053 1.399; C -2.294 -0.668 1.607; C -0.844 -2.461 0.999; H 1.736 -1.775 2.046; H 3.255 -0.108 3.034; H 2.142 -0.746 4.255; H 1.875 0.866 3.555; H -0.312 -1.563 3.378; H -0.387 0.172 2.996; H -2.831 -0.785 0.668; H -2.753 -1.285 2.389; H -2.339 0.379 1.904; H -1.384 -2.576 0.061; H 0.191 -2.765 0.850; H -1.297 -3.099 1.769"}}, {"species": "H2O", "name": "water", "formula": "H2O", "smiles": "O", "spin": "singlet"}, {"species": "Co(OH)(dmap)", "name": "(1-dimethylamino-2-propoxo)(hydroxo)cobalt", "formula": "C5H13CoNO2", "spin": "quartet", "⟨S²⟩_in_ωB97M-V": 3.761, "spins_tried": ["doublet", "quartet"], "electronic_energies_of_other_low_spins_over_this_one_kJ_per_mol": {"broken-symmetry doublet (a mixture of spins, with ⟨S²⟩ = 1.21 in ωB97M-V)": {"ωB97M-V": 51.3, "PBE0-D3(BJ)": 55.7, "r²SCAN-D4": 30.0, "ωB97M(2)": 29.8}}, "starts_relaxed": {"by the learned potential": 66, "by DFT, until clearly higher": 3}, "in_PBE0-D3(BJ)": {"bonds_to_the_centre": [{"ligand": "OH", "count": 1, "distances_Å": {"Co–O": 1.796}, "bond_order": 0.59, "relaxed_force_constant_N_per_m": 307, "ligand's_intrinsic_charge_e": -0.67}, {"ligand": "dmap", "count": 1, "binds": "by 2 of its 2 possible donor atoms", "distances_Å": {"Co–O": 1.81, "Co–N": 2.131}, "sum_of_those_bonds'_orders": 0.79, "ligand's_intrinsic_charge_e": -0.55}], "angles_degrees": {"N–Co–O": [86, 101], "O–Co–O": [172]}, "centre's_charge_e": {"intrinsic": 1.23, "Bader": 1.24}, "centre's_intrinsic_spin_population": 2.7, "dipole_moment_D": 2.73, "highest_filled_level_eV": -6.45, "orbital_gap_eV": 4.88, "zero_point_energy_kJ_per_mol": 488.0, "entropy_at_298_K_J_per_mol_K": 453, "strongest_harmonic_infrared_bands_[cm⁻¹,km/mol]": [[299, 71], [672, 253], [1174, 89], [2933, 59], [3011, 111]], "atoms_Å": "Co 0.000 0.000 0.000; O 1.744 -0.377 0.200; H 2.374 -0.292 -0.514; O -1.692 0.490 -0.413; C -2.613 0.499 0.630; C -4.007 0.173 0.131; C -2.179 -0.508 1.697; N -0.739 -0.382 1.961; C -0.180 -1.588 2.559; C -0.438 0.777 2.795; H -2.646 1.502 1.088; H -4.016 -0.815 -0.335; H -4.738 0.186 0.944; H -4.311 0.904 -0.618; H -2.347 -1.513 1.300; H -2.760 -0.405 2.624; H -0.397 -2.446 1.923; H -0.600 -1.772 3.557; H 0.901 -1.481 2.633; H -0.836 1.681 2.336; H -0.877 0.668 3.796; H 0.643 0.880 2.889"}}, {"species": "Hdmap", "name": "1-dimethylamino-2-propanol", "formula": "C5H13NO", "smiles": "C[C@H](O)CN(C)C", "spin": "singlet"}], "notes_on_the_results": {"doubts": ["In ωB97M-V, the saddle is a mixture of spins (⟨S²⟩ is 0.94, against 0.75 for a pure doublet), and its energy isn't corrected for that."]}, "run_times": ["search over shapes, conformers and spins, with the learned potential OrbMol-v2, 4 runs (3 to 39 atoms): 13 to 503 s each on 4 vCPUs (AMD EPYC).", "PBE0-D3(BJ) relaxations and vibrations, in the DFT code (39 atoms): 1,904 s on 16 vCPUs (AMD EPYC).", "single points in four functionals, with PBE0's charges and bond orders, in the DFT code, 3 runs (39 to 42 atoms): 421 to 1,076 s each on 16 vCPUs (AMD EPYC).", "PBE0-D3(BJ) relaxations and vibrations, in the DFT code (3 atoms): 7 s on 4 vCPUs (AMD EPYC).", "single points in four functionals, with PBE0's charges and bond orders, in the DFT code (3 atoms): 13 s on 4 vCPUs (AMD EPYC).", "PBE0-D3(BJ) relaxations and vibrations, in the DFT code, 2 runs (20 to 22 atoms): 37 to 1,304 s each on 8 vCPUs (AMD EPYC).", "single points in four functionals, with PBE0's charges and bond orders, in the DFT code, 3 runs (20 to 22 atoms): 79 to 696 s each on 8 vCPUs (AMD EPYC).", "search for the saddle point, with the learned potential OrbMol-v2 (42 atoms): 1,809 s on 4 vCPUs (AMD EPYC).", "PBE0-D3(BJ) saddle search and vibrations, in the DFT code (42 atoms): 2,119 s on 16 vCPUs (AMD EPYC)."]}